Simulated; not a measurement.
{"material": "Pt5SnP", "space_group": "P4/mmm (123)", "method": "Plane-wave PAW DFT in our DFT code, on a perfect, fully ordered crystal, which may really be disordered, or stable only at another pressure or temperature. The main method, r²SCAN, relaxed it at 0 K within its space group, and searched its primitive cell for a lower electronic or magnetic state. Its Fermi surface is in r²SCAN, PBEsol, LAK (the meta-GGA of Lebeda, Aschebrock and Kümmel), HSE06 and r²SCAN with spin–orbit coupling, all from that structure and any moments, with no further search. Spin–orbit coupling is left out unless it's named. The interpolated bands were cut into sheets at a row of energies, for a thermal mean at 295 K, and Chambers's formula was summed over the electrons' semiclassical orbits on them, without magnetic breakdown. Except in any section on phonons, the scattering isn't calculated. Every state is assumed to have either the same mean free path λ or the same relaxation time, whose size then cancels from the weak-field Hall coefficient.", "definitions": "The Hall tensor R is that of E = (R B) × J, and is negative for electrons. Its mean is a third of its trace. The Hall density is 1/|eR|, from that mean, and counts the carriers only for a single round pocket. ρλ is the resistivity times an equal path, and its mean is that of the mean conductivity. The Hall mobility is the size of the mean R over the mean resistivity, so in an anisotropic metal it mixes directions. It's left out where the anisotropy is extreme, or puts it above the mobility for every choice of axes. The ballistic conductance is per area of the named plane. x lies along a, y in the plane of a and b, and z at right angles to both.", "tests": "Our tests, as shares of a Hall tensor's largest component (or of 0.5e-10 m³/C, if that is more), for assumed scattering: in the main method, finer meshes and sheets moved about 4,000 metals' tensors at 0 K by a median 0.3%, about one in 100 by over 10%, and the worst by 56%. Our own sum over the triangles stands in for the orbits where the usual sheets failed, where ρλ differs over tenfold between directions, or where the tensors at 0 and 295 K lie very far apart. In PBEsol, VASP with BoltzTraP2 repeated 131 cells of up to 8 atoms within a median 2.5% for equal paths and 5% for equal times, though a tenth were over about 20% off, and the worst 73%. The finer settings moved the mean transverse magnetoresistance at 100 T nm by a median 0.3% of itself and up to 20%, where it's over 0.001%. HSE06's k-mesh is twice as coarse as the others', and neither it nor the phonons' meshes were tested.", "lab_check": "Our Hall coefficients missed their lab check, which was fixed beforehand for equal paths. In 15 nonmagnetic compounds at room temperature, two of them silicides and none an aluminide, the main method's differed from the measured ones by a median 59%, with one sign wrong, and 5 of 14 elements' signs were wrong too. For equal times the compounds' differed by 57%, with no sign wrong. With the phonons' own scattering they differed by 39%, with no sign wrong, in the 14 that gave a value. Most of the measurements are of films or were read off figures, and three doubtful ones were left out. Other studies of three of our worst misses, which we looked for only afterwards, differ from those used by up to tenfold and lie nearer to ours, so these figures may overstate our errors up to twofold.", "series": ["Crystals in P4/mmm with 1 P, 1+4 Pt and 1 X in the primitive cell: Hall coefficients"], "doubts": ["Some of these results are doubtful; see the notes after them."], "with_the_phonons'_scattering": {"method": "The linearised Boltzmann equation was solved at 295 K, at each functional's own 0 K lattice and without spin–orbit coupling, with harmonic phonons and their couplings from density-functional perturbation theory. It leaves out thermal expansion, anharmonicity, defects and all other scattering. The mean free path is ρλ over the resistivity, averaged over three axes.", "no_result": {"r²SCAN": "Its harmonic phonons have imaginary modes, of up to 1.8i meV, beside which the scattering has no converged value."}}, "Hall_coefficient_at_295_K_for_assumed_scattering_1e-10_m3_C": {"r²SCAN": {"equal_mean_free_paths": {"field along a": -2.24, "field along c": -3.9, "mean": -2.79}, "equal_relaxation_times": {"field along a": 1.33, "field along c": -3.13, "mean": -0.153}}, "PBEsol": {"equal_mean_free_paths": {"field along a": -1.88, "field along c": -4.27, "mean": -2.67}, "equal_relaxation_times": {"field along a": 1.53, "field along c": -3.46, "mean": -0.136}}, "LAK": {"equal_mean_free_paths": {"field along a": -2.42, "field along c": -3.64, "mean": -2.83}, "equal_relaxation_times": {"field along a": 1.23, "field along c": -2.84, "mean": -0.129}}, "HSE06": {"equal_mean_free_paths": {"field along a": -1.28, "field along c": -4.43, "mean": -2.33}, "equal_relaxation_times": {"field along a": 1.36, "field along c": -2.92, "mean": -0.067}}, "r²SCAN with spin–orbit coupling": {"equal_mean_free_paths": {"field along a": -1.37, "field along c": -3.4, "mean": -2.05}, "equal_relaxation_times": {"field along a": 2.12, "field along c": -1.9, "mean": 0.78}}}, "its_mean_for_equal_paths": {"sign": "All 5 methods with a value have it negative, though they share that assumption.", "range_across_methods_1e-10_m3_C": 0.78, "as_percent_of_their_mean_size": 31.0, "equal_times_give_the_opposite_sign_in": ["r²SCAN with spin–orbit coupling"]}, "from_that_mean": {"r²SCAN": {"sign": "as of electrons", "Hall_density_1e22_per_cm3": 2.24, "Hall_density_per_atom": 0.355, "Hall_mobility_for_each_nm_of_path_cm2_V_s": 1.64}, "PBEsol": {"sign": "as of electrons", "Hall_density_1e22_per_cm3": 2.33, "Hall_density_per_atom": 0.371, "Hall_mobility_for_each_nm_of_path_cm2_V_s": 1.53}, "LAK": {"sign": "as of electrons", "Hall_density_1e22_per_cm3": 2.21, "Hall_density_per_atom": 0.351, "Hall_mobility_for_each_nm_of_path_cm2_V_s": 1.7}, "HSE06": {"sign": "as of electrons", "Hall_density_1e22_per_cm3": 2.68, "Hall_density_per_atom": 0.425, "Hall_mobility_for_each_nm_of_path_cm2_V_s": 1.32}}, "by_band_in_r²SCAN_for_equal_paths": {"about": "The bands near the Fermi level, upwards in energy, but for those with next to no part. Two that a screw axis sticks together on a face of the zone count as one.", "bands": [{"percent_of_the_conductivity": 5.1, "part_of_the_mean_Hall_coefficient_1e-10_m3_C": 0.743}, {"percent_of_the_conductivity": 79.2, "part_of_the_mean_Hall_coefficient_1e-10_m3_C": -1.53}, {"percent_of_the_conductivity": 15.7, "part_of_the_mean_Hall_coefficient_1e-10_m3_C": -2.01}]}, "magnetoresistance": {"about": "The rise of the resistivity in a field, in % and to no finer than 0.001, for equal paths. It depends only on the field times the path. A mean is over fields and currents along x, y and z. These values have no lab check.", "transverse_mean": {"r²SCAN": {"100 T nm": 0.7, "1000 T nm": 28.0}, "PBEsol": {"100 T nm": 0.66, "1000 T nm": 27.0}, "LAK": {"100 T nm": 0.72, "1000 T nm": 29.0}, "HSE06": {"100 T nm": 0.61, "1000 T nm": 26.0}, "r²SCAN with spin–orbit coupling": {"100 T nm": 0.6, "1000 T nm": 27.0}}, "longitudinal_mean": {"r²SCAN": {"100 T nm": 0.34, "1000 T nm": 13.0}, "PBEsol": {"100 T nm": 0.34, "1000 T nm": 13.0}, "LAK": {"100 T nm": 0.34, "1000 T nm": 13.0}, "HSE06": {"100 T nm": 0.34, "1000 T nm": 13.0}, "r²SCAN with spin–orbit coupling": {"100 T nm": 0.36, "1000 T nm": 13.0}}, "in_r²SCAN_at_100_T_nm": {"field along x": {"current along x": 0.42, "current along y": 0.83, "current along z": 0.63}, "field along y": {"current along x": 0.83, "current along y": 0.42, "current along z": 0.63}, "field along z": {"current along x": 0.64, "current along y": 0.64, "current along z": 0.2}}}, "Fermi_surface": {"r²SCAN": {"rho_lambda_1e-16_ohm_m2": {"along a": 19.9, "along c": 13.3, "mean": 17.1}, "mean_speed_1e5_m_s": 6.04, "ballistic_conductance_1e15_S_m2": {"(001)": 0.498, "(100)": 0.369, "(110)": 0.406, "(101)": 0.432, "(111)": 0.428}}, "PBEsol": {"rho_lambda_1e-16_ohm_m2": {"along a": 20.1, "along c": 13.8, "mean": 17.5}, "mean_speed_1e5_m_s": 5.6, "ballistic_conductance_1e15_S_m2": {"(001)": 0.476, "(100)": 0.364, "(110)": 0.397, "(101)": 0.424, "(111)": 0.419}}, "LAK": {"rho_lambda_1e-16_ohm_m2": {"along a": 19.6, "along c": 12.7, "mean": 16.6}, "mean_speed_1e5_m_s": 6.26, "ballistic_conductance_1e15_S_m2": {"(001)": 0.523, "(100)": 0.375, "(110)": 0.415, "(101)": 0.442, "(111)": 0.438}}, "HSE06": {"rho_lambda_1e-16_ohm_m2": {"along a": 20.4, "along c": 14.0, "mean": 17.7}, "mean_speed_1e5_m_s": 7.23, "ballistic_conductance_1e15_S_m2": {"(001)": 0.477, "(100)": 0.358, "(110)": 0.394, "(101)": 0.415, "(111)": 0.413}}, "r²SCAN with spin–orbit coupling": {"rho_lambda_1e-16_ohm_m2": {"along a": 20.2, "along c": 13.6, "mean": 17.4}, "mean_speed_1e5_m_s": 5.6, "ballistic_conductance_1e15_S_m2": {"(001)": 0.491, "(100)": 0.367, "(110)": 0.402, "(101)": 0.422, "(111)": 0.418}}}, "at_0_K": {"Hall_coefficient_1e-10_m3_C": {"r²SCAN": {"equal_mean_free_paths": {"field along a": -2.71, "field along c": -3.75, "mean": -3.05}, "equal_relaxation_times": {"field along a": 1.35, "field along c": -3.16, "mean": -0.15}}}, "largest_change_of_a_component_with_finer_meshes_and_sheets_in_r²SCAN": {"equal_mean_free_paths": {"1e-10_m3_C": 0.005, "percent_of_the_largest_component": 0.1}, "equal_relaxation_times": {"1e-10_m3_C": 0.002, "percent_of_the_largest_component": 0.0}}}, "copper_calculated_likewise": {"Hall_coefficient_at_295_K_1e-10_m3_C": {"with_the_phonons'_scattering": {"r²SCAN": -0.399, "PBEsol": -0.389, "RPBE": -0.477}, "equal_mean_free_paths": {"r²SCAN": -0.357, "PBEsol": -0.358, "LAK": -0.35, "HSE06": -0.375}, "equal_relaxation_times": {"r²SCAN": -0.452, "PBEsol": -0.453, "LAK": -0.444, "HSE06": -0.472}}, "transverse_magnetoresistance_at_100_T_nm_percent": {"r²SCAN": 0.027, "PBEsol": 0.027, "LAK": 0.027, "HSE06": 0.028}}, "structure_in_r²SCAN": {"conventional_cell": {"lengths_A": [3.9569, 3.9569, 7.1035], "angles_deg": [90.0, 90.0, 90.0]}, "primitive_vectors_A": [[3.9569, 0.0, 0.0], [0.0, 3.9569, 0.0], [0.0, 0.0, 7.1035]], "fractional_sites": [["Pt", 0.0, 0.0, 0.0], ["Pt", 0.0, 0.5, 0.2997], ["Pt", 0.5, 0.0, 0.2997], ["Pt", 0.0, 0.5, 0.7003], ["Pt", 0.5, 0.0, 0.7003], ["Sn", 0.5, 0.5, 0.0], ["P", 0.0, 0.0, 0.5]]}, "notes_on_the_results": {"doubts": ["Its lattice has imaginary harmonic phonons at 295 K in r²SCAN, of up to 1.8i meV. Whether the real crystal keeps this structure wasn't calculated.", "For a field along at least one axis, the Hall coefficient's sign depends on the scattering."]}, "run_times": ["r²SCAN relaxation of the crystal, with a search for lower electronic states, in our DFT code (7 atoms): 165 s on 32 vCPUs (Intel Xeon).", "r²SCAN Fermi sheets at 295 K, with their orbits in a magnetic field, in our DFT code (7 atoms): 51 s on 16 vCPUs (AMD EPYC 9R45).", "r²SCAN Fermi sheets at 0 K, with their orbits in a magnetic field, in our DFT code, 2 runs (7 atoms): 31 to 45 s each on 16 vCPUs (Intel Xeon).", "PBEsol Fermi sheets at 295 K, with their orbits in a magnetic field, in our DFT code (7 atoms): 36 s on 16 vCPUs (Intel Xeon).", "LAK Fermi sheets at 295 K, with their orbits in a magnetic field, in our DFT code (7 atoms): 47 s on 16 vCPUs (Intel Xeon).", "HSE06 Fermi sheets at 295 K, with their orbits in a magnetic field, in our DFT code (7 atoms): 63 s on 16 vCPUs (Intel Xeon).", "r²SCAN with spin–orbit coupling Fermi sheets at 295 K, with their orbits in a magnetic field, in our DFT code (7 atoms): 104 s on 16 vCPUs (AMD EPYC).", "r²SCAN phonons and their Hall coefficient, in our DFT code (7 atoms): 1,311 s on 32 vCPUs (AMD EPYC)."]}